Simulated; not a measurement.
{"formula": "HoCo6Ge6", "space_group": "P6/mmm", "property": "optical response and colour of a metal", "method": {"name": "r²SCAN", "program": "our DFT code", "known_error": "In our tests on 21 metals, its reflectance near 633 nm missed the measured one by 4 percentage points in the median, but by 19 to 28 in copper, TiN and AuAl₂, and in an earlier test by 38 in VN."}, "notes": ["The spectrum is that of independent particles, without local fields or spin–orbit coupling. The free electrons' damping isn't calculated, but taken as 0.1 eV. The transitions between bands are smeared by 0.1 eV, and their lifetimes, which would smooth peaks and dips, are left out.", "A reflectance is a flat surface's at normal incidence, and the colour is that of its mirror reflection in daylight. They and ε are means over polarisations. The film is free-standing and has that mean ε, and the sunlight is AM1.5G. The sphere is far smaller than the wavelength, and a value for a range is a mean over photon energy.", "These are the figures of the magnetic order that is given, and can change much with that order. The plasma energy and colour can be far off if the moments are false. Its magnetic order, with its orbitals, has less symmetry than the structure, and so adds to any difference between polarisations. Domains, or warmth, would average that part out. The 4f electrons of Ho are held in the core, so every transition from or to them is missing.", "The lowest plasmon is taken as the first energy at which ε₁ rises through zero with an ε₂ under 2, or under 5 if that zero is sharp. The strongest peak of energy loss can lie far higher. Over 8 eV ε₁ often grazes zero, so the plasmon can be many eV wide, and another zero could have counted. Its energy hasn't been tested against measurement.", "The remaining notes are on the crystal's structure and ground state.", "Ho is calculated as trivalent, with its 4f electrons held in the core, so their moment and levels are left out. Its PAW file is pslibrary's, regenerated with an added f projector that was set by agreement with VASP.", "r²SCAN puts the magnetic metals Cr, Fe and Co too low in energy beside many of their compounds, so one that has been made can seem unstable, most of all where that element is among its competing phases.", "r²SCAN can give a metal moments that are too large, or that the real one lacks, and can choose the wrong order."], "structure": {"cell": {"a": 5.061, "c": 7.773}, "sites": [["Ho", "1a", 0, 0, 0], ["Co", "6i", 0.5, 0, 0.2509], ["Ge", "2c", "1/3", "2/3", 0], ["Ge", "2d", "1/3", "2/3", 0.5], ["Ge", "2e", 0, 0, 0.3451]], "relaxed_in": "r²SCAN", "starting_structure": "a calculated one from the Materials Project"}, "values": {"unscreened_plasma_energy_of_free_electrons_eV": 2.2, "polarisation_of_plasmon_and_onset": "along c", "lowest_plasmon_eV": 19.19, "interband_onset_eV": null, "reflectance_percent": {"450 nm": 47, "550 nm": 47, "633 nm": 46, "650 nm": 45}, "permittivity_at_633_nm": {"ε1": 6.7, "ε2": 16}, "interband_ε2": {"0.5 eV": 67, "0.75 eV": 55, "1 eV": 39, "1.25 eV": 29, "1.5 eV": 24, "2 eV": 16, "3 eV": 14, "5 eV": 14}, "colour_CIELAB": {"L*": 74, "a*": -1, "b*": 0, "C*": 1}, "sunlight_absorbed_by_an_opaque_piece_percent": 47, "daylight_through_a_10_nm_film_percent": 26, "width_of_hyperbolic_range_eV": null, "absorption_of_a_small_sphere_in_water_um2_per_um3": {"400 to 700 nm": 12, "700 to 1350 nm": 4.7}, "mean_interband_ε2_from_800_to_2500_nm": 43}, "ground_state": {"method": "r²SCAN", "program": "our DFT code", "energy_above_hull_meV_per_atom": 73, "magnetic_order_without_4f_moments": "antiferromagnetic"}, "notes_on_the_results": {"notes": ["The free electrons' plasma energy is 2.20 eV (1.7 across c and 3.0 along c). The plasmon is given for light polarised along c, where the crystal conducts best. That polarisation's ε₁ first rises through zero at 0.23 eV, but with an ε₂ of 103 that is too damped to count as a plasmon. The lowest zero that is sharp, or has little loss, is the plasmon at 19.19 eV.", "Up to 8 eV, the mean ε₂ of the transitions between bands has a local peak of 75 at 0.6 eV. For light polarised along c, the ε₂ of the transitions between bands is already over 1 at 0.3 eV, the lowest energy that is looked at, so no onset is given. A clear window, in which it stays under 1 just above the plasmon, is looked for only where the plasmon lies under 5 eV.", "At 633 nm, depending on the polarisation, it reflects 43% across c and 50% along c, a contrast of 7 points.", "The absorption of a small sphere of it in water has no strong, clear peak between 0.5 and 5 eV, but rises to 36 μm² per μm³ by 5 eV. The sphere's plasmon needs ε₁ near −3.5 and a small ε₂.", "From 0.63 eV to 1.86 eV, ε₁ is negative for one polarisation and positive for another, and that is the widest of several such stretches. But to count as hyperbolic it has to be larger in size than ε₂ in both, and no such range is 0.05 eV wide. Within that stretch it comes nearest at 0.96 eV, where ε is 23 + 35i across c and −34 + 54i along c.", "The order of its spins splits polarisations that the structure makes alike, so its contrast between polarisations and any hyperbolic range may owe something to that order, and aren't given as values."]}, "run_times": {"this_property": ["Our DFT code, r²SCAN single point with independent-particle optics (13 atoms, 600 k-points, 90 empty bands, spin-polarised): 3.0 h on 16 vCPUs (AMD EPYC)."]}}